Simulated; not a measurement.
{"formula": "Ba6Sr7Ca16", "space_group": "Fm-3m", "property": "magnetic ground state among collinear orders", "method": {"name": "r²SCAN", "program": "dft", "known_error": "On metals with no moment on V to Ni or in an f shell in our tests, it told rightly whether a magnet has a net moment or is an antiferromagnet in 4 of 7, gave moments to 7 of 18 that have no magnetic order, and made weak magnets' moments several times too large. Its competing phases and elements may have used any of our builds. Put on one zero, their energies agreed within 0.13 meV per atom in nine of ten, but about one magnetic run in fifty ended in another state."}, "notes": ["The moments are spins alone, and a site's is that within a sphere whose radius is about 0.4 of its atom's shortest bond.", "A label such as Sr1 counts that element's sites, in the structure's order."], "caution": "Some of these results are doubtful; see the notes after them.", "values": {"magnetic_order": "ferromagnetic", "kind_of_order_is_decided_in_this_method": true, "net_moment_μB_per_formula_unit": 0.64, "magnetisation_T": 0.005, "site_moments_μB": {"Sr1": 0.31, "Sr2": -0.06}, "spin_polarisation_at_fermi_level_percent": -1, "list_of_orders": [{"order": "parallel spins", "energy_meV_per_magnetic_atom": 0}, {"order": "spins opposed in 1/4 of the Sr1–Sr1 pairs at 13.05 Å", "energy_meV_per_magnetic_atom": 223}, {"order": "spins opposed in half of the Sr1–Sr1 pairs at 13.05 Å (0.2 μB on Sr)", "energy_meV_per_magnetic_atom": 429}, {"order": "no moments", "energy_meV_per_magnetic_atom": 692}]}, "structure": {"cell": {"a": 18.443}, "sites": [["Ba", "24e", 0.2975, 0, 0], ["Sr", "4a", 0, 0, 0], ["Sr", "24d", 0, 0.25, 0.25], ["Ca", "32f", 0.1207, 0.1207, 0.1207], ["Ca", "32f", 0.3256, 0.3256, 0.3256]], "relaxed_in": "r²SCAN", "starting_structure": "a calculated one from the Alexandria database"}, "ground_state": {"method": "r²SCAN", "program": "dft", "energy_above_hull_meV_per_atom": 65}, "notes_on_the_results": {"notes": ["By their coarse meshes of k-points, the list's energies can be several meV off.", "The polarisation is averaged over about 0.1 eV, and is negative since it favours the minority spin.", "DFT often gives a metal weak moments that the real one lacks, so this one's may not be real.", "This is the lowest state found from five collinear starts. The list's distances and energies, per magnetic atom, are from rougher runs with fewer k-points, on the structure relaxed from parallel spins. With the two compared states relaxed and with the full k-points, the best other state (spins opposed in half of the pairs at 13.05 Å) lies 215 meV per magnetic atom higher. The atoms that count as magnetic here are 1/7 of the Sr.", "The best other state, which lay at +429 meV per magnetic atom in the rougher runs, has relaxed into a structure that differs from the ground state's by a strain of up to 1.2% and shifts of up to 0.12 Å. A start with parallel spins that is relaxed from there reaches no clearly lower form."]}}